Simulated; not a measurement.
{"property": "XPS core-level shifts at a defect", "host": "Hf₀.₅Zr₀.₅O₂ in hafnia's polar orthorhombic form, with Hf and Zr in alternate (001) planes", "formula": "HfZrO4", "space_group": "Pc", "defect": "N on a site of O next to a vacancy of O", "symbol": "N_O–v_O(+3)", "charge": 3, "series": ["Core-level shifts of N in Hf₀.₅Zr₀.₅O₂ in hafnia's polar orthorhombic form, with Hf and Zr in alternate (001) planes", "Core-level shifts of the host's atoms around a guest on a site of O next to a vacancy of O in Hf₀.₅Zr₀.₅O₂ in hafnia's polar orthorhombic form, with Hf and Zr in alternate (001) planes"], "method": "Every value is calculated by DFT, and not measured, in the plane-wave PAW program VASP 6.6.1. The cell has 144 sites, on a lattice from r²SCAN in our DFT code, with one mean-value k-point, a cutoff of 410 eV and the PAW files Hf_sv_GW, N, O and Zr_sv. The start is the lowest state of this charge in an earlier search of many sites, shapes and spins, in r²SCAN and HSE06. Its relaxation is in the meta-GGA r²SCAN, as a closed shell. That state's bonds, charges and core levels are used to choose at most three atoms, within 5.5 Å of the defect. On that structure, r²SCAN, the screened hybrid HSE06 and the GGA PBEsol give each one's binding energy as the difference of two total energies (ΔSCF), without and with a whole core hole. Its electron leaves the cell, the valence electrons relax, and the atoms and the other core electrons are held. The hole has no spin, and there is no spin–orbit coupling. Such an energy holds a constant of the PAW file, so only its shift is given, from a reference in the same supercell. Our own code aligns each cell with the perfect one by its far atoms' core levels, and takes out the potential of a charged defect's images, as Kumagai and Oba's point charges (Phys. Rev. B 89, 195205) in the crystal's calculated static permittivity. Bader charges are from critic2, with the smooth valence density summed in the whole density's basins, so they can differ from all-electron ones. The warm-ups start from neutral atoms' density, which in a charged cell draws a harmless warning from VASP's mixer (BRMIX).", "definitions": "A positive shift is to a higher binding energy. It's that between two peaks of one sample, with one Fermi level, in the limit of few defects. A defect that moves the Fermi level also moves all the peaks together, which isn't counted. A charged defect's own potential is counted, with no screening by free carriers or by a nearby defect of the other sign. The initial-state part is from the Kohn–Sham core level in the ground state, and the screening part is the rest, which is negative where the electrons screen the hole better than at the reference. The final state is the one that an SCF with a closed shell reached, and there are no satellites, widths or intensities. Few atoms lie beside a dilute defect, so a shift doesn't show that its peak could be seen. A small v is a vacancy.", "lab_check": "This method missed its lab check, whose mark was a mean miss of 25%. On 36 shifts of a host's atom with one or two known bonds changed, r²SCAN's mean miss was 0.63 eV, or 56% of the measured shifts' mean size (59% in HSE06 and 52% in PBEsol). Of the 34 that were measured at 0.3 eV or more, it gave 33 the right sign and 1 almost no shift, but it gave the smaller shift of Si–H in silicon the wrong sign. All are lines of O, C, Si, Ge or As, so no metal's line was checked, and none was measured at a lone defect in a bulk crystal. They are of the same bond at a surface, at an interface or in a film, where its strain, screening and charge differ. Our shift was too large in 13 of the 14 where our defect was charged (mostly O–H), and too small in 15 of the 22 where it was neutral. On 6 shifts between two forms of a guest, mostly in heavily doped or implanted samples, r²SCAN's mean miss was 2.55 eV (89%), with every sign right. Most of that miss is from two shifts in SiO₂ between forms of opposite charge, which it made about 2.5 times too large.", "known_error": "In our tests in r²SCAN, a cell about twice as large moved 35 shifts at 16 charged defects by a mean 0.02 eV (1.5% of their mean size) and at most 0.08, and 12 shifts at 6 neutral ones by a mean 0.04 eV (6%) and at most 0.15, at a deep defect in silicon. A cutoff of 600 eV with harder PAW files for the light elements moved 20 shifts by a mean 0.01 eV (0.7%). Like atoms' core levels in the perfect cells differ by up to 0.04 eV, and mostly by under 0.01, so a shift of under 0.1 eV means little. Searching 61 defects again, with three times the random moves, found a lower state at 7 of their 183 stable charges (4%).", "notes": ["In our tests on a few gas molecules, this PAW file for Hf, with its frozen core, made Hf 4f shifts from the HfO₂ molecule's line about 0.3 eV (19%) larger than all-electron ΔSCF's in PySCF."], "lines": [{"line": "N 1s", "atom": "N1", "which": "the defect's own N", "neighbours_in_r²SCAN": "1 O at 1.51 Å, 2 Hf at 2.17 to 2.34 Å and 1 Zr at 2.19 Å", "Bader_charge_in_r²SCAN_e": -0.96, "against": "the line of N_O(-1) in the same crystal", "shift_eV": {"r²SCAN": 3.46, "HSE06": 3.54, "PBEsol": 3.27}, "agreement_between_methods": "The three methods agree on the sign. They span 0.27 eV, or 8% of their mean size.", "parts_in_r²SCAN_eV": {"initial_state": 3.23, "screening": 0.23}, "alignment_and_images_included_in_r²SCAN_eV": 0.52, "reference_sites_in_r²SCAN": [{"neighbours": "2 Hf at 2.09 to 2.18 Å, 2 Zr at 2.10 to 2.17 Å and 4 O at 2.57 to 2.69 Å", "Bader_charge_e": -1.66}]}, {"line": "Hf 4f", "atom": "Hf3", "which": "the Hf whose bonds the defect changes most, or one of several such, which is on or near a site of its own, 2.2 Å from the nearest part of the defect", "neighbours_in_r²SCAN": "5 O at 2.05 to 2.10 Å and 1 N at 2.17 Å", "Bader_charge_in_r²SCAN_e": 2.58, "against": "the line of Hf in the perfect crystal", "shift_eV": {"r²SCAN": 0.27, "HSE06": 0.31, "PBEsol": 0.27}, "agreement_between_methods": "The three methods agree on the sign. They span 0.04 eV, or 14% of their mean size.", "parts_in_r²SCAN_eV": {"initial_state": 0.32, "screening": -0.05}, "alignment_and_images_included_in_r²SCAN_eV": 0.38, "reference_sites_in_r²SCAN": [{"neighbours": "7 O at 2.04 to 2.25 Å", "Bader_charge_e": 2.66}]}, {"line": "O 1s", "atom": "O2", "which": "the O whose bonds the defect changes most, or one of several such, which is on or near a site of its own, 1.5 Å from the nearest part of the defect", "neighbours_in_r²SCAN": "1 N at 1.51 Å, 1 Hf at 2.15 Å and 2 Zr at 2.18 to 2.23 Å", "Bader_charge_in_r²SCAN_e": -0.95, "against": "the line of O on the same kind of site in the perfect crystal", "shift_eV": {"r²SCAN": 2.68, "HSE06": 2.72, "PBEsol": 2.66}, "shift_from_the_mean_line_of_all_its_sites_eV": {"r²SCAN": 2.46, "HSE06": 2.49, "PBEsol": 2.44}, "agreement_between_methods": "The three methods agree on the sign. They span 0.06 eV, or 2% of their mean size.", "parts_in_r²SCAN_eV": {"initial_state": 2.68, "screening": 0.0}, "alignment_and_images_included_in_r²SCAN_eV": 0.38, "reference_sites_in_r²SCAN": [{"share": 0.25, "neighbours": "2 Hf at 2.12 to 2.24 Å and 2 Zr at 2.15 to 2.26 Å", "Bader_charge_e": -1.34, "shift_from_the_mean_eV": 0.21}, {"share": 0.25, "neighbours": "2 Hf at 2.13 to 2.25 Å and 2 Zr at 2.13 to 2.26 Å", "Bader_charge_e": -1.34, "shift_from_the_mean_eV": 0.23}, {"share": 0.25, "neighbours": "2 Hf at 2.04 to 2.13 Å and 1 Zr at 2.17 Å", "Bader_charge_e": -1.32, "shift_from_the_mean_eV": -0.22}, {"is_this_atom's": true, "share": 0.25, "neighbours": "2 Zr at 2.04 to 2.16 Å and 1 Hf at 2.13 Å", "Bader_charge_e": -1.32, "shift_from_the_mean_eV": -0.22}]}], "structure_in_r²SCAN": {"shape": "One N lies between the sites, with 1 O at 1.51 Å, 2 Hf at 2.17 to 2.34 Å and 1 Zr at 2.19 Å. A 3-fold site of O is empty, 1.51 Å from the N. A 3-fold site of O is empty, 1.77 Å from the N. The two empty sites are 2.97 Å apart. The empty site of O is of kind 3 of 4, which has 2 Hf at 2.04 to 2.14 Å and 1 Zr at 2.17 Å in the perfect crystal. The empty site of O is of kind 4 of 4, which has 2 Zr at 2.03 to 2.16 Å and 1 Hf at 2.13 Å in the perfect crystal.", "largest_force_eV_per_Å": 0.03, "triplet_above_the_closed_shell_at_this_structure_and_k_point_eV": 3.87, "nearest_and_most_shifted_atoms": {"columns": "atom, x, y and z (Å from the defect's middle), Bader charge (e), and initial-state shift (eV; Hf 4f, N 1s, O 1s and Zr 3d) from its own site in the perfect crystal, or for one of the defect's own atoms from its reference", "rows": ["N1 -0.394 -0.203 0.161 -0.96 +3.23", "O2 -1.605 -0.172 1.071 -0.95 +2.68", "Hf3 0.379 1.645 -0.661 +2.58 +0.32", "Zr4 0.025 -1.431 1.922 +2.60 +0.44", "Hf5 -2.306 -1.331 -0.594 +2.61 +0.36", "O6 1.647 2.578 0.654 -1.35 +0.99", "O7 -1.136 -2.422 -1.899 -1.35 +0.69", "Zr8 0.161 -1.342 -3.322 +2.64 +0.46", "Zr9 2.865 1.496 2.022 +2.64 +0.38", "O10 1.846 0.352 -1.363 -1.33 +0.72", "O11 3.396 -0.218 1.119 -1.33 +0.48", "O12 -3.018 0.396 -1.359 -1.33 +0.47", "O13 2.025 0.355 3.562 -1.33 +0.64", "O14 -1.079 -2.756 0.661 -1.33 +0.38", "O15 -1.648 -0.285 -3.841 -1.32 +0.39", "O16 -1.135 2.377 -1.891 -1.35 +0.75", "O17 -1.199 -2.638 3.185 -1.32 +0.60", "O18 4.109 2.489 3.238 -1.31 +0.66"]}, "references": {"N_O(-1)": "One N lies on a 4-fold site of O, with 2 Hf at 2.09 to 2.18 Å, 2 Zr at 2.10 to 2.17 Å and 4 O at 2.57 to 2.69 Å. The site of O that holds N is of kind 1 of 4, which has 2 Hf at 2.12 to 2.24 Å and 2 Zr at 2.15 to 2.26 Å in the perfect crystal."}, "primitive_cell_Å": ["0.0000 5.0511 0.0000", "-0.0077 0.0000 5.0781", "5.2654 0.0000 -0.0080"], "supercell_matrix": [[-2, 1, -1], [1, -2, -1], [-1, -2, 1]], "nearest_image_Å": 12.5}, "run_times": ["r²SCAN relaxation in VASP, with core levels and a triplet's single point, 2 runs (143 to 144 atoms): 1,362 to 1,528 s each on 16 vCPUs (AMD EPYC).", "r²SCAN relaxation of the perfect cell in VASP, with core levels (144 atoms): 748 s on 16 vCPUs (AMD EPYC).", "r²SCAN single point in VASP, and its Bader charges in critic2, 3 runs (143 to 144 atoms): 243 to 322 s each on 16 vCPUs (AMD EPYC).", "r²SCAN single points without a core hole and with each, in VASP, from a semilocal warm-up, 4 runs (143 to 144 atoms): 438 to 1,071 s each on 16 vCPUs (AMD EPYC).", "HSE06 single point without a core hole, in VASP, from a semilocal warm-up, 3 runs (143 to 144 atoms): 1,276 to 1,847 s each on 16 vCPUs (AMD EPYC).", "HSE06 single point with a core hole, in VASP, from a semilocal warm-up, 9 runs (143 to 144 atoms): 953 to 1,792 s each on 16 vCPUs (AMD EPYC, Intel Xeon).", "PBEsol single points without a core hole and with each, in VASP, from a semilocal warm-up, 4 runs (143 to 144 atoms): 208 to 1,247 s each on 16 vCPUs (AMD EPYC).", "PBEsol single point without a core hole, in VASP, from a semilocal warm-up (144 atoms): 122 s on 16 vCPUs (AMD EPYC)."]}